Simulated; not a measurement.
{"formula": "NiPt2Zn3", "space_group": "P4/mmm", "property": "relaxed structure and formation energy", "method": {"name": "r²SCAN", "program": "our DFT code", "known_error": "On alloys and other crystals with few anions or none in our tests, it missed measured formation enthalpies by 0.05 eV per atom and volumes by 1.5% on average. Its competing phases and elements may have used any of our builds. Put on one zero, their energies agreed within 0.13 meV per atom in nine of ten, but about one magnetic run in fifty ended in another state."}, "notes": ["A learned potential took the relaxation's first steps, and DFT finished it. No distortion of lower symmetry was looked for, except any that an order of spins or orbitals brings, so the crystal may be unstable against one.", "The values with spin–orbit coupling rest on a further run, with no atom moved. All the others leave it out. In our tests on six compounds, our DFT code and VASP differed by 0.01 eV per atom on average in the coupling's effect on the formation energy.", "The hull is built from a list of measured and predicted phases of these elements, in the same method. Most of those were relaxed by a learned potential and then loosely by DFT, which in a few left the potential's cell as it was.", "In our tests the cohesive energies of 22 transition metals missed by 0.4 eV per atom on average, and a compound carries its elements' errors in proportion.", "The states at the Fermi level are averaged over about 0.1 eV.", "A label such as Zn1 counts that element's sites, in the structure's order.", "The formation energy is relative to ferromagnetic fcc Ni, fcc Pt and hcp Zn.", "Our list of phases has no other structure of this formula, so none was compared."], "structure": {"cell": {"a": 2.838, "c": 9.913}, "sites": [["Ni", "1a", 0, 0, 0], ["Pt", "2g", 0, 0, 0.3229], ["Zn", "1d", 0.5, 0.5, 0.5], ["Zn", "2h", 0.5, 0.5, 0.1488]], "relaxed_in": "r²SCAN", "before_relaxation": {"source": "a calculated one from the Alexandria database", "space_group": "P4/mmm", "cell": {"a": 2.848, "c": 10.237}, "sites": [["Ni", "1a", 0, 0, 0], ["Pt", "2g", 0, 0, 0.3239], ["Zn", "1d", 0.5, 0.5, 0.5], ["Zn", "2h", 0.5, 0.5, 0.1505]]}}, "values": {"formation_energy_eV_per_atom": -0.491, "energy_above_hull_meV_per_atom": 22, "cohesive_energy_eV_per_atom": 3.9, "band_gap_eV": 0.0, "states_at_fermi_level_per_eV_per_atom": 0.24, "unenhanced_sommerfeld_coefficient_mJ_per_K2_per_mol_of_atoms": 0.56, "density_g_per_cm3": 13.42, "volume_Å3_per_atom": 13.3, "magnetic_order": "none", "formation_energy_with_spin_orbit_eV_per_atom": -0.47, "band_gap_with_spin_orbit_eV": 0.0, "states_at_fermi_level_with_spin_orbit_per_eV_per_atom": 0.24, "dimensions_of_bonding": 3, "is_polar": false, "nearest_neighbours_Å": {"Ni–Zn": 2.49, "Pt–Zn": 2.65}, "neighbours": {"Ni": "8 Zn at 2.49 Å and 4 Ni at 2.84 Å", "Pt": "8 Zn (4 at 2.65 and 4 at 2.67 Å) and 4 Pt at 2.84 Å", "Zn1": "8 Pt at 2.67 Å and 4 Zn at 2.84 Å [cuboctahedron]", "Zn2": "4 Ni at 2.49 Å, 4 Pt at 2.65 Å and 4 Zn at 2.84 Å"}, "shortest_distances_of_other_pairs_Å": {"Ni–Pt": 3.2}, "lowest_mixture_of_other_formulas": [{"formula": "NiPtZn2", "space_group": "I4/mmm", "share_of_atoms": 0.667, "formation_energy_eV_per_atom": -0.454, "structure_is_from": "OQMD"}, {"formula": "PtZn", "space_group": "P4/mmm", "share_of_atoms": 0.333, "formation_energy_eV_per_atom": -0.632, "structure_is_from": "the Materials Project"}], "energy_above_that_mixture_meV_per_atom": 22}, "notes_on_the_results": {"notes": ["The relaxed crystal is itself among the listed phases, one from Alexandria.", "No lower state came from starting with parallel or opposed spins."]}, "run_times": {"relaxation_and_ground_state": ["The learned potential PET-OMat, first guess at the structure, which DFT may not use (6 atoms): 9 s on 4 vCPUs (AMD EPYC).", "Our DFT code, r²SCAN single point, 11 runs: from 6 s (6 atoms, 392 k-points, light settings) to 38 s (12 atoms, 200 k-points, spin-polarised, light settings) on 4 vCPUs (AMD EPYC), summing to 2.6 min.", "Our DFT code, r²SCAN relaxation (6 atoms, 486 k-points, 6 steps): 14 s on 4 vCPUs (AMD EPYC).", "Our DFT code, r²SCAN relaxation (6 atoms, 1,152 k-points, 5 steps): 10 s on 16 vCPUs (AMD EPYC).", "Our DFT code, r²SCAN single point with band energies (6 atoms, 588 k-points, bands at 256 k-points): 16 s on 4 vCPUs (AMD EPYC).", "Our DFT code, r²SCAN single point with density of states (6 atoms, 200 k-points, 1,600-point k-mesh for the density of states): 18 s on 4 vCPUs (AMD EPYC).", "Our DFT code, r²SCAN+SOC single point with density of states (6 atoms, 200 k-points, 1,600-point k-mesh for the density of states): 15 s on 16 vCPUs (AMD EPYC).", "Together these used 21 vCPU-minutes."]}}